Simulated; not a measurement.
{"formula": "C11H11NO4", "space_group": "P-1", "property": "band gap", "method": {"name": "HSE06, without phonons or spin–orbit coupling, but for the values that name the coupling", "program": "dft", "known_error": ""}, "notes": ["HSE06's band edges were sought on its k-mesh, at points where the ground state's bands lie at or near their edges, and where its own levels pointed to a narrower gap. So a place that symmetry doesn't fix is usually taken from those bands, and is only rough.", "Coordinates of k are in the reciprocal axes of the conventional cell."], "values": {"band_gap_eV": 2.99, "gap_type": "indirect, but nearly direct", "valence_top_at": "zone-boundary point k = (0, 0.5, 0)", "conduction_bottom_at": "near k = (0.25, 0.2, 0.08)", "least_direct_gap_eV": 3.01, "least_direct_gap_at": "Γ", "band_gap_with_spin_orbit_eV": 2.99}, "structure": {"cell": {"a": 6.506, "b": 7.769, "c": 9.5, "alpha": 75.56, "beta": 87.7, "gamma": 78.25}, "sites": [["C", "2i", 0.1804, 0.3605, 0.2301], ["C", "2i", 0.1793, 0.3517, 0.376], ["C", "2i", 0.2116, 0.2031, 0.0249], ["C", "2i", 0.2138, 0.2008, 0.1813], ["C", "2i", 0.2074, 0.1647, 0.631], ["C", "2i", 0.2103, 0.1825, 0.4792], ["C", "2i", 0.2382, 0.9949, 0.723], ["C", "2i", 0.2474, 0.0247, 0.4253], ["C", "2i", 0.2774, 0.8366, 0.6715], ["C", "2i", 0.2854, 0.8495, 0.522], ["C", "2i", 0.3104, 0.6536, 0.7749], ["H", "2i", 0.06, 0.1799, -0.0042], ["H", "2i", 0.1593, 0.4888, 0.1496], ["H", "2i", 0.1569, 0.4756, 0.4129], ["H", "2i", 0.1837, 0.2855, 0.672], ["H", "2i", 0.2334, 0.3345, 0.9593], ["H", "2i", 0.2343, 0.9775, 0.8397], ["H", "2i", 0.2753, 0.9243, 0.239], ["H", "2i", 0.3351, 0.0967, 0.0014], ["H", "2i", 0.3219, 0.7357, 0.0525], ["H", "2i", 0.3496, 0.5987, 0.5629], ["H", "2i", 0.4449, 0.6647, 0.199], ["O", "2i", 0.2929, 0.6389, 0.9079], ["O", "2i", 0.3267, 0.7048, 0.468], ["O", "2i", 0.3327, 0.7618, 0.1472], ["O", "2i", 0.3543, 0.5179, 0.7164], ["N", "2i", 0.2475, 0.0412, 0.279]], "relaxed_in": "r²SCAN+rVV10", "starting_structure": "a measured one from the Crystallography Open Database"}, "ground_state": {"method": "r²SCAN+rVV10", "program": "dft", "energy_above_hull_meV_per_atom": 146, "band_gap_eV": 2.29, "magnetic_order": "none"}, "notes_on_the_results": {"notes": ["Spin–orbit coupling doesn't change the gap in r²SCAN on this structure, and so is taken not to change HSE06's."]}, "run_times": {"this_property": ["HSE06 single point with band energies (54 atoms, 24 k-points, bands at 6 k-points): 24 s on 32 vCPUs (AMD EPYC).", "r²SCAN single point, 2 runs (54 atoms): 7 s (24 k-points) and 16 s (96 k-points) on 16 vCPUs (AMD EPYC).", "r²SCAN single point with band energies, 2 runs (54 atoms, 24 k-points): 18 s (bands at 92 k-points) and 19 s (bands at 75 k-points) on 16 vCPUs.", "r²SCAN+SOC single point with band energies (54 atoms, 24 k-points, with a search for the band edges over many further k-points): 22 s on 16 vCPUs (AMD EPYC).", "Together these used 35 vCPU-minutes.", "Of these, the runs added for a study of the band edges with spin–orbit coupling (methods run: r²SCAN, r²SCAN+SOC) used 22 vCPU-minutes.", "A calculation may also rest on runs that weren't added for it."]}}